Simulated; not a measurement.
{"material": "amorphous Ga₄₀Sn₃₃In₂₇ oxide", "nominal_atomic_percent": {"Ga": 15.01, "In": 10.13, "O": 62.48, "Sn": 12.38}, "how_its_cells_were_made": "The learned potential PET-MAD-S 1.6 cooled 6 melts of about 98 atoms (starting temperature 3500 to 4100 K) at 76 to 90 K/ps, with its pressure corrected to DFT's, to 45% of their starting temperature, and then to 300 K in a few ps. VASP, in r²SCAN+rVV10 without spin, then relaxed each glass's atoms and volume at 0 K. Springs kept the hot anions from pairing. So fast a quench leaves more disorder than a real glass has, and the composition may really crystallise or unmix.", "cell": "Number 6 of 6. One cell's values scatter about the glass's.", "atoms_in_the_cell": {"Ga": 14, "In": 10, "O": 60, "Sn": 12}, "structure": {"method": "A learned potential's quench, last relaxed in r²SCAN+rVV10 by our DFT code.", "cubic_cell_side_angstrom": 10.564, "positions_angstrom": {"Ga": [[7.04, 8.57, 9.44], [10.42, 3.97, 3.99], [2.67, 2.01, 4.46], [7.11, 0.1, 7.18], [10.2, 7.36, 4.18], [7.17, 0.45, 1.34], [1.25, 9.79, 4.9], [6.02, 2.99, 0.22], [3.1, 4.52, 5.82], [4.74, 6.4, 8.25], [3.42, 1.49, 1.33], [1.45, 0.9, 9.15], [2.56, 7.13, 6.44], [4.2, 3.92, 2.88]], "In": [[4.45, 6.91, 0.9], [4.18, 9.71, 9.8], [0.14, 1.18, 2.08], [4.05, 9.91, 6.65], [3.19, 3.81, 9.9], [6.5, 2.01, 4.08], [5.39, 6.98, 4.19], [0.03, 8.86, 7.63], [4.45, 9.97, 3.32], [0.18, 5.11, 8.01]], "O": [[0.5, 5.71, 3.94], [1.26, 8.17, 3.76], [6.53, 6.86, 8.09], [1.81, 8.74, 6.36], [9.82, 7.68, 5.93], [7.61, 9.51, 5.74], [8.4, 1.35, 7.71], [2.91, 0.13, 4.85], [3.98, 7.9, 2.75], [3.85, 7.8, 7.55], [10.42, 1.34, 0.04], [0.68, 2.46, 4.79], [8.45, 8.95, 8.13], [7.4, 9.37, 0.59], [4.5, 4.91, 7.07], [9.03, 5.73, 1.69], [8.55, 4.4, 4.09], [7.06, 3.94, 7.93], [9.69, 3.81, 6.46], [0.32, 2.09, 8.17], [6.62, 4.74, 0.3], [0.06, 3.4, 2.19], [1.1, 6.43, 1.27], [6.64, 6.88, 2.2], [6.52, 0.02, 3.17], [7.07, 6.39, 5.41], [6.86, 2.91, 2.15], [2.73, 3.91, 4.05], [2.15, 1.29, 2.6], [1.76, 5.47, 6.75], [8.7, 8.2, 3.45], [0.48, 7.1, 8.83], [4.32, 3.14, 1.13], [5.6, 4.93, 3.51], [8.15, 7.1, 10.12], [7.29, 1.65, 10.4], [4.07, 5.66, 9.77], [3.14, 0.19, 8.34], [2.85, 8.43, 0.31], [6.32, 3.43, 5.56], [5.36, 8.01, 10.06], [0.1, 10.52, 6.32], [10.11, 8.7, 1.13], [4.98, 8.88, 5.06], [10.54, 10.42, 3.75], [4.92, 2.79, 9.18], [6.0, 9.84, 8.42], [3.4, 5.4, 1.97], [5.62, 1.02, 6.46], [0.79, 9.75, 9.33], [8.71, 0.71, 2.28], [3.36, 6.34, 4.9], [3.35, 2.7, 6.28], [1.21, 4.44, 9.77], [8.4, 1.44, 4.99], [4.67, 0.14, 1.15], [4.45, 2.0, 3.54], [8.79, 5.9, 7.53], [9.21, 4.14, 9.79], [2.47, 1.85, 10.35]], "Sn": [[7.85, 4.57, 6.07], [8.38, 7.78, 1.45], [7.92, 7.68, 6.65], [8.55, 10.21, 4.02], [9.09, 2.08, 9.43], [9.99, 1.8, 6.3], [0.03, 4.79, 0.79], [0.96, 8.08, 10.52], [5.22, 2.93, 7.2], [7.61, 5.42, 9.21], [2.26, 6.58, 3.1], [7.31, 4.88, 2.4]]}}, "density": {"method": "The volume that VASP's r²SCAN+rVV10 gave after the learned potential's quench.", "known_error": "It was 4% from the measured density (root mean square) in 45 oxide glasses and dense films.", "g_per_cm3": 6.35}, "thermal_conductivity": {"method": "Calculated by the harmonic theory of Allen and Feldman, in r²SCAN+rVV10 without spin, by our plane-wave PAW DFT code. That relaxed the cell's atoms again at its volume, to 0.003 eV/Å, and found its force constants by perturbation theory, at 500 eV and Γ. They were interpolated to 4×4×4 wavevectors, with the long-ranged forces of the Born charges. A mode's diffusivity sums its couplings to the others by the heat flux, and we gave that sum's delta function a Gaussian's standard deviation of 1.1 meV, which is four spacings of the lower half of the modes. The modes have Bose–Einstein statistics, and the structure is frozen at every temperature. Anharmonicity, the long free paths of sound waves, any electrons' heat and a film's interfaces are left out.", "known_error": "It usually reads low, and it failed its check on films. For about 55 bulk oxide glasses at room temperature, it gave a median 0.8 of the measured value, and 0.65 to 1.1 for eight in ten. About a quarter of those were measured as diffusivities, which we multiplied by our own heat capacities. For 19 oxide and nitride films the median was 0.8 too, but that range was 0.5 to 1.6, and it predicted the changes between one laboratory's films no better than assuming none. In–Zn and In–Ga–Zn oxides read 0.45 to 0.75, and no oxide of Hf or Zr could be checked. Other temperatures are nearly unchecked, and the cold values can be much lower still, as Si₃N₄'s was at 100 K.", "cautions": ["Some of these results are doubtful; see the notes after them."], "at_300_k_w_per_m_k": 0.9, "along_x_y_and_z_at_300_k_w_per_m_k": [0.894, 0.912, 0.893], "by_temperature_w_per_m_k": {"100 K": 0.489, "150 K": 0.653, "200 K": 0.766, "250 K": 0.845, "300 K": 0.9, "400 K": 0.967, "500 K": 1.0, "600 K": 1.03}, "notes_on_the_results": {"cautions": ["In this cell, some interpolated modes away from Γ are imaginary, and are left out."]}}, "dielectric_response": {"method": "Perturbation theory in r²SCAN+rVV10 by our DFT code, on a shifted 2×2×2 mesh, with the ions' part from the harmonic modes at Γ. One soft mode can dominate that part in a cell.", "known_error": "These weren't themselves checked against measurements. In 356 oxide cells both constants were a median 2% above those of a method in VASP, whose static constant erred by about 25% against measured oxides. That one was 1.6 to 1.8 times too high for five of nine films with much La or Zr, and only 0.4 to 0.6 of the four highest measured constants, those of Nb₂O₅, SrTa₂O₆, LaLuO₃ and a bismuth borate.", "electronic_dielectric_constant": 4.21, "static_dielectric_constant": 15.5, "mean_born_charges_e": {"Ga": 3.07, "In": 3.39, "O": -2.08, "Sn": 4.01}}, "run_times": ["r²SCAN+rVV10 relaxation, perturbation theory with a field and Allen–Feldman sums in our DFT code (96 atoms): 608 s on 16 vCPUs (AMD EPYC)."]}